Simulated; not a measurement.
{"formula": "Al4C3", "space_group": "R-3m", "property": "surface energy and band edges", "of": {"face": "(1 0 -1 1)", "termination": "Al, with C at 0.22 Å, Al at 0.47 Å and C at 0.84 Å beneath it as cut"}, "method": {"name": "r²SCAN on a slab, with HSE06 for the band edges that are marked so", "program": "dft", "known_error": "In our tests on ten faces, ionisation energies were on average 0.4 eV off in HSE06 and 0.8 in r²SCAN, and up to 1.1 and 1.7 too low (MgO), and seven faces' affinities 0.3 and 0.4 eV off on average, and up to 0.9 and 1.2; the surface energy is untested."}, "notes": ["The cut breaks 14.3 Al–C (1.96 to 2.17 Å) bonds per nm², for the two new faces together.", "The slab is bare and stoichiometric. A learned potential (PET-OMat) chose its cut and starting positions, from which r²SCAN relaxed it, with its middle held. A reconstruction may have been missed.", "The remaining notes are on the crystal's structure and ground state.", "The gap in r²SCAN is typically 20 to 30% too narrow, by our tests."], "structure": {"cell": {"a": 3.337, "c": 24.948}, "sites": [["Al", "6c", 0, 0, 0.1301], ["Al", "6c", 0, 0, 0.2935], ["C", "3a", 0, 0, 0], ["C", "6c", 0, 0, 0.2168]], "relaxed_in": "r²SCAN", "starting_structure": "a measured one from the Crystallography Open Database", "slab": {"atoms": 42, "thickness_A": 17.2, "surface_cell": {"a": 3.34, "b": 8.54, "gamma": 101.3}}}, "values": {"surface_energy_J_per_m2": 1.64, "ionisation_energy_eV": 4.4, "electron_affinity_eV": 2.69, "ionisation_energy_hse06_eV": 4.69, "electron_affinity_hse06_eV": 2.53, "gap_at_face_eV": 1.7, "tensile_surface_stress_averaged_over_directions_N_per_m": 0.4, "outer_atoms_move_out_from_slab_middle_A": {"Al": -0.27}}, "ground_state": {"method": "r²SCAN", "program": "dft", "energy_above_hull_meV_per_atom": 0, "magnetic_order": "none"}, "run_times": {"this_property": ["The learned potential PET-OMat, first guess at the structure, which DFT may not use (7 atoms): 13 s on 4 vCPUs (AMD EPYC).", "The learned potential PET-OMat, screening and relaxations of candidate slabs, 3 runs (at most 128 atoms): from 34 s (1 face) to 3.6 min (13 faces) on 16 vCPUs (Intel Xeon), summing to 5.0 min.", "r²SCAN relaxation in a fixed cell, 2 runs (25 k-points, cell with vacuum): 5 s (14 atoms, 3 steps) and 11 s (21 atoms, 2 steps) on 4 vCPUs (AMD EPYC).", "r²SCAN relaxation in a fixed cell, 4 runs (cell with vacuum): from 22 s (35 atoms, 10 k-points, 6 steps) to 78 s (42 atoms, 10 k-points, 5 steps) on 16 vCPUs, summing to 2.8 min.", "r²SCAN single point, 7 runs: from 1 s (7 atoms, 108 k-points) to 10 s (28 atoms, 8 k-points, cell with vacuum) on 4 vCPUs (AMD EPYC), summing to 29 s.", "r²SCAN single point, 5 runs (cell with vacuum): from 5 s (28 atoms, 18 k-points) to 20 s (42 atoms, 18 k-points) on 16 vCPUs (AMD EPYC), summing to 51 s.", "r²SCAN single point with band energies, 3 runs: from 1 s (7 atoms, 100 k-points, bands at 1 k-point) to 7 s (21 atoms, 36 k-points, bands at 19 k-points, cell with vacuum) on 4 vCPUs (AMD EPYC), summing to 11 s.", "r²SCAN single point with band energies, 2 runs (cell with vacuum): 26 s (49 atoms, 27 k-points, bands at 29 k-points) and 41 s (42 atoms, 18 k-points, bands at 38 k-points) on 16 vCPUs (AMD EPYC).", "HSE06 single point with band energies (7 atoms, 121 k-points, bands at 3 k-points): 25 s on 16 vCPUs (AMD EPYC).", "HSE06 single point, 3 runs (cell with vacuum): from 9 s (14 atoms, 16 k-points) to 4.5 min (35 atoms, 10 k-points) on 16 vCPUs (AMD EPYC), summing to 6.9 min.", "Together these used 4.6 vCPU-hours.", "These runs were for 3 cuts of its faces together."]}}